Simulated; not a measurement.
{"formula": "NdTaO4", "space_group": "P2_1/c", "property": "electric field gradients and quadrupole couplings", "method": {"name": "r²SCAN", "program": "our DFT code", "known_error": "In our tests on 74 crystals, 83 quadrupole couplings of various elements lay typically 10% from the measured ones, and within 25% four times in five, though small ones can be far off."}, "notes": ["The gradients are for atoms at rest. Vzz is the tensor's principal value of largest size. A coupling is the size of eQVzz/h, for the isotope's tabulated quadrupole moment Q (Stone, IAEA, INDC(NDS)-0833, 2021). A site's number counts its element's sites in the structure's order.", "Spin–orbit coupling is left out, which can move the gradients at and beside Ta. In our tests it moved some heavy elements' by next to nothing, and Bi's in Bi₂Se₃ by over half.", "Any hyperfine field from the 4f moments of Nd is left out.", "The remaining notes are on the crystal's structure and ground state.", "A real form can lie above another if it is made at high pressure or temperature. DFT can also misrank two forms, as r²SCAN puts rutile above anatase, and hcp Co above bcc.", "Nd is calculated as trivalent, with its 4f electrons held in the core, so their moment and levels are left out. Its PAW file is pslibrary's, regenerated with an added f projector that was set by agreement with VASP.", "The gap in r²SCAN is usually too narrow, but the 4f levels that are left out, above all Pr's and Tb's, can really lie inside a wide gap, and make the real one narrower still.", "The ground state's values with spin–orbit coupling are our DFT code's without it, plus the changes that VASP finds in r²SCAN, since our DFT code can't add it with our PAW files that hold 4f electrons in the core."], "caution": "Some of these results are doubtful; see the notes after them.", "structure": {"cell": {"a": 7.615, "b": 5.489, "c": 7.721, "beta": 99.99}, "sites": [["Nd", "4e", 0.152, 0.223, 0.3987], ["Ta", "4e", 0.3346, 0.7316, 0.1932], ["O", "4e", 0.1166, 0.5145, 0.1698], ["O", "4e", 0.1691, 0.5092, 0.6298], ["O", "4e", 0.3333, 0.6502, 0.9438], ["O", "4e", 0.4412, 0.0914, 0.7984]], "relaxed_in": "r²SCAN", "starting_structure": "a calculated one from the Materials Project"}, "values": {"sites": {"Nd": {"Vzz_1e21_V_per_m2": null}, "Ta": {"Vzz_1e21_V_per_m2": 10.9, "asymmetry": 0.75, "isotope": "181Ta", "quadrupole_coupling_size_MHz": 834, "highest_NQR_line_MHz": 168}, "O1": {"Vzz_1e21_V_per_m2": -2.44, "asymmetry": 0.46, "Vzz_axis": "at 87° to its shortest bond (to Ta)", "isotope": "17O", "quadrupole_coupling_size_MHz": 1.51, "highest_NQR_line_MHz": 0.437}, "O2": {"Vzz_1e21_V_per_m2": 0.85, "asymmetry": 0.68, "Vzz_axis": "at 65° to its shortest bond (to Ta)", "isotope": "17O", "quadrupole_coupling_size_MHz": 0.526, "highest_NQR_line_MHz": 0.147}, "O3": {"Vzz_1e21_V_per_m2": 2.26, "asymmetry": 0.87, "Vzz_axis": "towards a neighbouring Ta", "isotope": "17O", "quadrupole_coupling_size_MHz": 1.4, "highest_NQR_line_MHz": 0.378}, "O4": {"Vzz_1e21_V_per_m2": 1.98, "asymmetry": 0.23, "Vzz_axis": "at 39° to its shortest bond (to Ta)", "isotope": "17O", "quadrupole_coupling_size_MHz": 1.22, "highest_NQR_line_MHz": 0.364}}}, "ground_state": {"method": "r²SCAN", "program": "our DFT code", "energy_above_hull_meV_per_atom": 17, "magnetic_order_without_4f_moments": "none"}, "notes_on_the_results": {"notes": ["In 10²¹ V/m², Vzz comes out as +15.8 (asymmetry 0.05) at Nd. That isn't given as a value, since the 4f electrons are frozen as a round shell, which leaves out their own gradient.", "By Löwdin's projections, O1's p orbital along the axis of Vzz holds 1.68 electrons, and the two across it 1.66 each on average; O3's p orbital along the axis of Vzz holds 1.63 electrons, and the two across it 1.68 each on average; O4's p orbital along the axis of Vzz holds 1.63 electrons, and the two across it 1.68 each on average. These counts move charge from anions to cations, so they compare only between sites with like neighbours, and to about 0.03 electron. In our tests an imbalance of under 0.2 electron followed the gradient poorly.", "Where the asymmetry is near 1, Vzz's sign and axis say little.", "The remaining notes are on the crystal's structure and ground state.", "The crystal lies 17 meV per atom above another structure of this formula, one from the Materials Project in space group P2/c."]}, "run_times": {"this_property": ["Our DFT code, r²SCAN single point with electric field gradients (24 atoms, 120 k-points): 14 s on 16 vCPUs (AMD EPYC).", "Our DFT code, r²SCAN single point (24 atoms, 120 k-points): 17 s on 16 vCPUs (AMD EPYC).", "Together these used 8.3 vCPU-minutes."]}}